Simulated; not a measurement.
{"formula": "Na4UMo4O16", "space_group": "I4_1/a", "property": "phonon spectrum", "method": {"name": "harmonic phonons by finite displacements in r²SCAN+U", "program": "The DFT code for the forces and phonopy 4.13 for the interpolation, with our own scripts for the force constants and sums", "known_error": "In our tests of r²SCAN on magnetic insulators, mostly with a U, the highest optical frequency at Γ, without any longitudinal shift, was typically 1% from the measured one and at worst 35% (17 crystals), and the entropy, which lacks the spins' part, up to 22% too low (4)."}, "notes": ["The force constants are from frozen waves at 2 distinct wavevectors, on a superlattice that is at least 11 Å across.", "Its magnetic state has less symmetry than its space group, as has any distortion that comes with it, which can split modes, and where it makes two kinds of one named point, the softer is listed.", "The optical frequencies at Γ are without the shift of the longitudinal modes.", "The sums over the modes are given whether or not the crystal survives to each temperature, and leave out anharmonicity, thermal expansion and the spins' part.", "An instability between the calculated wavevectors could be missed, as could a weak one to a uniform strain.", "The Debye temperature is that of a Debye spectrum with the same mean frequency, and can lie far from the usual one, which rests on the sound waves.", "The dispersion's lines are in the reciprocal axes of the conventional cell, and run from Γ up to the wave that doubles the primitive cell. A point with * is interpolated, which is least sure for the lowest branches, and can make a real mode imaginary. At ζ = 0 the longitudinal modes have their shift for that direction. The moments make some equivalent directions unlike. Each line is only one of those, and its indices don't say which. Only the lowest and the highest modes are listed, and … stands for the rest.", "Wavevectors q are in the reciprocal axes of the conventional cell.", "The vibrations are calculated without spin–orbit coupling, which can shift them with such heavy atoms.", "The remaining notes are on the crystal's structure and ground state.", "The ground state's moments on uranium are the spins alone, without the orbital moments that spin–orbit coupling brings. The real moments on uranium, and their order, may be quite different, or they may vanish.", "In our tests on UO₂, CeO₂ and CeF₃, the gap in r²SCAN+U was about 1 to 3 eV too narrow (against the measured gaps in Chen and Kaltsoyannis, J. Phys. Chem. C 126, 11426, 2022; Lukens et al., Chemical Science, 2023; and Itoh et al., Journal of Luminescence, 2009).", "With spin–orbit coupling a gap in r²SCAN+U is usually too narrow, so it needn't be nearer the real one than the gap without.", "r²SCAN+U can choose the wrong magnetic order, or give one to a crystal that really has none."], "caution": "Some of these results are doubtful; see the notes after them.", "structure": {"origin_choice": 2, "cell": {"a": 11.353, "c": 11.748}, "sites": [["Na", "16f", 0.118, 0.0313, 0.3443], ["U", "4a", 0, 0.25, 0.125], ["Mo", "16f", 0.0909, 0.0683, 0.8678], ["O", "16f", 0.0407, 0.4065, 0.7971], ["O", "16f", 0.061, 0.3642, 0.2856], ["O", "16f", 0.0855, 0.4255, 0.0603], ["O", "16f", 0.179, 0.4569, 0.4793]], "relaxed_in": "r²SCAN+U (U = 1 eV on uranium and 2.7 eV on Mo)", "starting_structure": "a calculated one from the Materials Project"}, "values": {"has_imaginary_modes": false, "highest_frequency_cm-1": 959, "optical_frequencies_at_gamma_cm-1": [65, 73, 74, 76, 77, 80, 80, 82, 83, 84, 94, 97, 99, 101, 105, 108, 111, 113, 115, 116, 117, 118, 118, 122, 128, 129, 133, 134, 139, 141, 141, 146, 148, 148, 149, 156, 157, 158, 159, 160, 161, 167, 168, 170, 171, 172, 174, 174, 177, 183, 186, 190, 190, 192, 193, 193, 197, 203, 204, 209, 210, 211, 211, 213, 214, 222, 223, 223, 225, 227, 229, 232, 243, 243, 247, 272, 274, 282, 282, 301, 306, 318, 321, 323, 324, 329, 330, 332, 335, 335, 346, 348, 348, 351, 351, 354, 357, 363, 363, 373, 376, 376, 379, 380, 390, 391, 391, 393, 393, 394, 395, 395, 400, 408, 434, 691, 696, 703, 708, 716, 722, 743, 771, 773, 778, 787, 808, 812, 817, 848, 877, 878, 879, 882, 892, 906, 922, 922, 923, 936, 945, 945, 947, 947, 949, 950, 950], "highest_longitudinal_frequency_at_gamma_cm-1": 954, "frequencies_at_zone_boundary_cm-1": {"q = (0, 0, 1)": [42, 42, 54, 55, 66, 67, 70, 71, 74, 75, 82, 84, 95, 95, 99, 103, 104, 105, 110, 111, 113, 115, 121, 121, 122, 124, 126, 126, 129, 129, 134, 136, 139, 139, 146, 148, 150, 150, 159, 160, 160, 160, 163, 164, 168, 169, 170, 172, 175, 175, 179, 179, 182, 182, 188, 188, 192, 194, 197, 199, 202, 202, 205, 205, 206, 208, 213, 213, 221, 221, 222, 224, 227, 229, 235, 235, 259, 259, 267, 270, 288, 289, 313, 314, 320, 322, 323, 323, 328, 330, 333, 333, 344, 345, 346, 346, 350, 351, 358, 359, 363, 366, 369, 371, 378, 379, 383, 385, 386, 388, 390, 391, 393, 393, 404, 405, 430, 431, 692, 694, 699, 700, 720, 724, 782, 783, 791, 791, 801, 803, 805, 806, 866, 866, 879, 880, 881, 882, 924, 925, 927, 927, 944, 944, 945, 945, 950, 950, 954, 954]}, "dispersion_cm-1": {"(ζ, 0, 0)": {"ζ = 0": [0, 0, 0, 65, 73, 74, 76, 77, 80, 80, 82, 83, 84, 94, 97, 99, 101, "…", 947, 949, 949, 950, 950], "ζ = 1/2*": [28, 31, 54, 57, 63, 64, 67, 77, 80, 81, 86, 88, 91, 96, 98, 98, "…", 946, 949, 949, 955, 956], "ζ = 1": [42, 42, 54, 55, 66, 67, 70, 71, 74, 75, 83, 84, 95, 95, 99, "…", 945, 950, 951, 953, 954]}, "(ζ, ζ, 0)": {"ζ = 0": [0, 0, 0, 65, 73, 74, 76, 77, 80, 80, 82, 83, 84, 94, 97, 99, 101, "…", 945, 947, 949, 949, 950, 950], "ζ = 1/4*": [21, 25, 42, 57, 65, 72, 74, 78, 81, 83, 84, 87, 90, 90, 99, "…", 946, 947, 949, 955, 955], "ζ = 1/2*": [38, 38, 48, 48, 68, 68, 79, 79, 79, 79, 85, 85, 95, 95, 97, 97, 106, 106, 108, 108, 113, 113, 115, 115, 120, 120, 128, 128, 133, 133, "…", 925, 925, 940, 940, 944, 944, 948, 948, 958, 958]}, "(0, 0, ζ)": {"ζ = 0": [0, 0, 0, 65, 73, 74, 76, 77, 80, 80, 82, 84, 84, 94, 97, 99, 101, "…", 947, 948, 950, 950, 954], "ζ = 1/2*": [29, 31, 52, 53, 65, 67, 73, 74, 76, 76, 78, 88, 92, 93, 96, "…", 949, 950, 951, 952, 956], "ζ = 1": [42, 42, 54, 55, 66, 67, 70, 71, 74, 75, 83, 84, 95, 95, 99, "…", 945, 950, 951, 953, 954]}}, "density_of_states": {"bin_width_cm-1": 50, "percent_of_modes": [2, 9, 15, 15, 11, 3, 10, 12, 2, 0, 0, 0, 0, 1, 3, 3, 2, 4, 7, 2]}, "mean_frequency_cm-1": 354, "mean_frequency_by_element_cm-1": {"Na": 178, "U": 116, "Mo": 286, "O": 430}, "debye_temperature_of_the_mean_frequency_K": 679, "widest_gap_cm-1": 257, "branch_groups": [{"branches": 78, "range_cm-1": [0, 259], "kinetic_energy_percent": {"O": 41, "Na": 30, "Mo": 21}}, {"branches": 4, "range_cm-1": [267, 291], "kinetic_energy_percent": {"O": 85}}, {"branches": 36, "range_cm-1": [301, 434], "kinetic_energy_percent": {"O": 92}}, {"branches": 32, "range_cm-1": [691, 959], "kinetic_energy_percent": {"O": 84, "Mo": 15}}], "zero_point_energy_meV_per_atom": 65.8, "vibrational_free_energy_meV_per_atom": {"50 K": 66, "100 K": 63, "200 K": 51, "298 K": 32, "600 K": -65, "1000 K": -248}, "vibrational_entropy_J_per_K_mol_atoms": {"50 K": 2.0, "100 K": 6.7, "200 K": 15.8, "298 K": 22.8, "600 K": 37.7, "1000 K": 49.7}, "isochoric_heat_capacity_J_per_K_mol_atoms": {"50 K": 4.1, "100 K": 9.9, "200 K": 16.1, "298 K": 19.2, "600 K": 22.9, "1000 K": 24.1}, "isochoric_specific_heat_at_298_K_J_per_g_K": 0.494, "mean_on_site_force_constant_N_per_m": {"Na": 47, "U": 267, "Mo": 940, "O": 250}, "rms_displacement_along_one_axis_at_298_K_Å": {"Na": 0.126, "U": 0.08, "Mo": 0.091, "O": 0.117}, "rms_displacement_along_one_axis_at_0_K_Å": {"Na": 0.068, "U": 0.029, "Mo": 0.037, "O": 0.064}, "rms_displacement_by_axis_at_298_K_Å": {"Na": {"c": 0.118, "perpendicular to c": 0.13}, "U": {"c": 0.085, "perpendicular to c": 0.078}, "Mo": {"c": 0.095, "perpendicular to c": 0.089}, "O": {"c": 0.115, "perpendicular to c": 0.118}}}, "ground_state": {"method": "r²SCAN+U", "program": "dft", "energy_above_hull_meV_per_atom": 0, "magnetic_order": "ferromagnetic", "kind_of_order_is_decided_in_this_method": false}, "notes_on_the_results": {"notes": ["The LO–TO splitting is from Born charges and ε∞ found by perturbation theory with PBEsol+U, on the crystal as relaxed in PBEsol+U, with a U of 4.38 eV on Mo and 4 eV on uranium, so the longitudinal modes and the highest frequency are less sure than the rest.", "The zone's boundary is listed only where a wave doubles the cell. The softest mode there has 43% of its kinetic energy on Mo, 27% on O and 23% on U, and moves the atoms mostly perpendicular to c.", "The forces are those of its calculated ferromagnetic order at 0 K.", "Its d or f orbitals are ordered, and how its modes split depends on which of their states the search found.", "The remaining notes are on the crystal's structure and ground state.", "The magnetic order is undecided, since the lowest states are too close to rank with confidence.", "An order of the f orbitals shifts atoms by up to 0.02 Å, which is averaged out in the structure that is given.", "The ground state's band edges weren't searched for again with spin–orbit coupling, so its gap with that may be too wide."]}, "run_times": {"this_property": ["r²SCAN+U single point, 226 runs (spin-polarised): from 4.8 min (50 atoms, 32 k-points) to 75 min (100 atoms, 16 k-points) on 16 vCPUs, summing to 76 h.", "PBEsol+U single point, 3 runs (50 atoms, 16 k-points, spin-polarised): 60 s to 9.0 min each on 16 vCPUs (Intel Xeon), summing to 16 min.", "PBEsol+U search for the lowest filling of the orbitals (50 atoms, 4 k-points, spin-polarised, light settings): 7.8 min on 16 vCPUs (Intel Xeon).", "PBEsol+U relaxation, 2 runs (50 atoms, spin-polarised): 16 min (16 k-points, 18 steps) and 24 min (60 k-points, 2 steps) on 16 vCPUs.", "PBEsol+U single point with band energies, 2 runs (50 atoms, 60 k-points, spin-polarised): 7.8 min (bands at 25 k-points) and 17 min (bands at 54 k-points) on 16 vCPUs (Intel Xeon).", "PBEsol+U DFPT permittivity and Born charges with their ground state, with its SCF unconverged (50 atoms, 16 k-points, spin-polarised): 27 min on 16 vCPUs (AMD EPYC).", "PBEsol+U DFPT permittivity and Born charges with their ground state (50 atoms, 16 k-points, spin-polarised): 2.6 h on 16 vCPUs (Intel Xeon).", "phonopy, phonon spectrum and thermal properties from given force constants (50 atoms): 22 s on 4 vCPUs (AMD EPYC).", "phonopy, phonon density of states from given force constants (50 atoms): 8 s on 4 vCPUs (AMD EPYC).", "phonopy, phonon dispersion from given force constants (50 atoms): 3 s on 4 vCPUs (AMD EPYC).", "Together these used 1290 vCPU-hours."]}}